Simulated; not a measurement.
{"formula": "FeBr2", "space_group": "Ibam", "property": "relaxed structure and formation energy", "method": {"name": "r²SCAN+U+rVV10 (U = 2.5 eV on Fe)", "program": "dft", "known_error": "On oxides and halides with a U in our tests, it missed measured formation enthalpies by 0.03 eV per atom and volumes by 2% on average. Its competing phases and elements may have used any of our builds. Put on one zero, their energies agreed within 0.13 meV per atom in nine of ten, but about one magnetic run in fifty ended in another state."}, "notes": ["A learned potential took the relaxation's first steps, and DFT finished it. No distortion of lower symmetry was looked for, except any that an order of spins or orbitals brings, so the crystal may be unstable against one.", "The hull is built from a list of measured and predicted phases of these elements, in the same method. Most of those were relaxed by a learned potential and then loosely by DFT, which in a few left the potential's cell as it was.", "The energies of the metals with a U, and of O₂, F₂ and Cl₂, each have a shift that is fitted to measured formation enthalpies.", "The formation energy is relative to Fe's fitted energy and solid Br₂.", "In our tests on five chlorides and bromides, the gap in r²SCAN with a U was up to 1.5 eV too narrow.", "r²SCAN+U+rVV10 can choose the wrong magnetic order, or give one to a crystal that really has none."], "caution": "Some of these results are doubtful; see the notes after them.", "structure": {"cell": {"a": 4.319, "b": 12.548, "c": 6.462}, "sites": [["Fe", "4a", 0, 0, 0.25], ["Br", "8j", 0.2497, 0.1234, 0]], "relaxed_in": "r²SCAN+U+rVV10 (U = 2.5 eV on Fe)", "before_relaxation": {"source": "a calculated one from the Alexandria database", "space_group": "Ibam", "cell": {"a": 6.128, "b": 12.207, "c": 5.818}, "sites": [["Fe", "4a", 0, 0, 0.25], ["Br", "8j", 0.2242, 0.1134, 0]]}}, "values": {"formation_energy_eV_per_atom": -0.74, "energy_above_hull_meV_per_atom": 99, "band_gap_eV": 2.86, "gap_is_direct": false, "least_direct_gap_eV": 2.94, "density_g_per_cm3": 4.09, "volume_Å3_per_atom": 29.19, "magnetic_order": "antiferromagnetic", "kind_of_order_is_decided_in_this_method": true, "net_moment_μB_per_formula_unit": 0.0, "dimensions_of_bonding": 1, "is_polar": false, "nearest_neighbours_Å": {"Fe–Br": 2.48}, "neighbours": {"Fe": "4 Br at 2.48 Å [FeBr₄, with angles of 99, 103 and 129°]", "Br": "2 Fe at 2.48 Å (81° apart)"}, "shortest_distances_of_other_pairs_Å": {"Fe–Fe": 3.23}, "lowest_mixture_of_other_formulas": [{"formula": "Fe5Br12", "space_group": "P1", "share_of_atoms": 0.944, "formation_energy_eV_per_atom": -0.673, "structure_is_from": "our own calculations"}, {"formula": "Fe", "share_of_atoms": 0.056}], "energy_above_that_mixture_meV_per_atom": -104}, "measured": ["Measured on FeBr2 (P-3m1): density 4.636 g/cm³ (298 K).", "Measured on FeBr2 (CdI2 type, P-3m1): density 4.64 g/cm³.", "Measured on FeBr2 (C6, P-3m1): density 4.636 g/cm³.", "Measured on FeBr2 (P-3m1): formation enthalpy -249.8 kJ/mol (298 K).", "Measured on FeBr2 (P-3m1): formation enthalpy -249.78 kJ/mol.", "Measured on FeBr2 (P-3m1): saturation moment per atom 1.416 μB (in a saturating field, 4.2 K, magnetization above the metamagnetic transition at 3.15 T).", "Measured on FeBr2 (P-3m1): volume 25.63 Å³/atom (293 K, diffraction)."], "notes_on_the_results": {"notes": ["The crystal's relaxation moved far from the starting structure.", "Through its 4 Br, Fe shares edges with 2 Fe.", "The strongest bonds, judged by their lengths, form chains, and the shortest contact between those is Br–Br at 3.78 Å.", "The crystal lies 99 meV per atom above another structure of this formula, one from the Materials Project in space group P-3m1. That structure has a formation energy of −0.838 eV per atom and 25.6 Å³ per atom, and is listed with 3 atoms in its primitive cell. On its own mesh of k-points, that structure's gap is 2.6 eV in r²SCAN+U+rVV10 (a full calculation may find another magnetic order, and a gap that differs by about 1 eV).", "The lowest calculated mixture of competing phases rests on the fitted energy of Fe, with which that metal's compounds are usually off by 0.1 eV for each of its atoms, and seldom by over 0.3. Alloys and other metal-rich compounds of Fe are left out in r²SCAN+U+rVV10, and one of them might lower the mixture.", "Occupations of the d shells' natural orbitals, out of 1 for each spin, with U = 2.5 eV on Fe: Fe, majority 1.00 × 4, 0.99 and minority 0.99, 0.15, 0.07, 0.06, 0.05.", "The electrons with a U may settle in several states, and this is the lowest that a search found in this cell.", "The band gap is indirect, from a point near k = (0, 0.04, 0.42) to Γ. The least direct gap lies at a point near k = (0, 0, 0.33). Here k is in the reciprocal axes of the conventional cell."]}, "run_times": {"relaxation_and_ground_state": ["The learned potential PET-OMat, first guess at the structure, which DFT may not use (6 atoms): 12 s on 4 vCPUs (Intel Xeon).", "r²SCAN+U+rVV10 single point, 17 runs (spin-polarised): from 10 s (6 atoms, 24 k-points, light settings) to 59 s (6 atoms, 128 k-points, light settings) on 4 vCPUs (Intel Xeon), summing to 6.8 min.", "r²SCAN+U+rVV10 single point, 5 runs (12 atoms, spin-polarised, light settings): from 5 s (32 k-points) to 46 s (64 k-points) on 16 vCPUs, summing to 77 s.", "r²SCAN+U+rVV10 search for the lowest filling of the orbitals, 2 runs (6 atoms, 16 k-points, spin-polarised, light settings): 1.9 to 4.6 min each on 4 vCPUs (Intel Xeon).", "r²SCAN+U+rVV10 relaxation, 3 runs (6 atoms, 48 k-points, spin-polarised): from 58 s (8 steps) to 4.4 min (18 steps) on 4 vCPUs (Intel Xeon), summing to 6.5 min.", "r²SCAN+U+rVV10 relaxation, 2 runs (6 atoms, 192 k-points, spin-polarised, 2 steps): 16 to 33 s each on 16 vCPUs (Intel Xeon).", "r²SCAN+U+rVV10 single point (6 atoms, 48 k-points, light settings): 13 s on 4 vCPUs (Intel Xeon).", "r²SCAN+U+rVV10 single point with band energies (6 atoms, 192 k-points, bands at 79 k-points, spin-polarised): 15 s on 16 vCPUs (Intel Xeon).", "r²SCAN+U+rVV10 single point with band energies, 2 runs (6 atoms, 192 k-points, spin-polarised): 15 s (bands at 11 k-points) and 19 s (bands at 26 k-points) on 4 vCPUs (Intel Xeon).", "Together these used 2.0 vCPU-hours."]}}